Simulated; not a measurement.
{"formula": "Gd5AgS8", "space_group": "I-4", "property": "effective masses", "method": {"name": "r²SCAN without spin–orbit coupling or phonons, as the bare bands' conductivity masses, averaged over each edge's carriers at 300 K", "program": "The DFT code and BoltzTraP2 26.3.1", "known_error": "We have no test on magnets, whose masses depend strongly on the functional."}, "notes": ["A carrier's mass is the harmonic mean over directions.", "The distance to the next band is the least at one k-point, among the states within 0.1 eV of the edge.", "The masses are averaged over magnetic domains.", "A density-of-states mass is that of one band with both spins which would hold as many carriers.", "Spin–orbit coupling on its heavy atoms can change the masses markedly.", "The moments are held in their order, which a real crystal may have lost at 300 K. Another order, even of nearly the same energy, can halve or double a heavy mass.", "Coordinates of k are in the reciprocal axes of the conventional cell.", "The remaining notes are on the crystal's structure and ground state.", "The gap in r²SCAN is typically 20 to 30% too narrow, by our tests.", "r²SCAN can choose the wrong magnetic order, or give one to a crystal that really has none."], "caution": "The crystal's structure or ground state is in some doubt; see the notes after the results.", "values": {"electron_mass_mₑ": 1.0, "electron_masses_by_direction_mₑ": {"in the ab plane": 0.84, "along c": 1.7}, "electron_density_of_states_mass_mₑ": 0.61, "effective_density_of_conduction_states_at_300_K_per_cm3": 1.2e+19, "conduction_bottom_at": "Γ", "distance_to_the_next_conduction_band_of_its_spin_eV": 0.27, "distance_to_the_conduction_bottom_of_the_other_spin_eV": 0.14, "hole_mass_mₑ": 1.3, "hole_masses_by_direction_mₑ": {"in the ab plane": 0.93, "along c": 12}, "hole_density_of_states_mass_mₑ": 2.0, "effective_density_of_valence_states_at_300_K_per_cm3": 7.3e+19, "valence_top_at": "zone-boundary point k = (0.5, 0.5, 0)", "distance_to_the_next_valence_band_of_its_spin_eV": 0.62, "distance_to_the_valence_top_of_the_other_spin_eV": 0.01}, "structure": {"cell": {"a": 8.392, "c": 8.44}, "sites": [["Ag", "2a", 0, 0, 0], ["Gd", "2c", 0, 0.5, 0.25], ["Gd", "8g", 0.1345, 0.2521, 0.632], ["S", "8g", 0.0679, 0.3197, 0.949], ["S", "8g", 0.0739, 0.1862, 0.3184]], "relaxed_in": "r²SCAN", "starting_structure": "a calculated one from the Materials Project"}, "ground_state": {"method": "r²SCAN", "program": "dft", "energy_above_hull_meV_per_atom": 27, "magnetic_order": "ferrimagnetic", "kind_of_order_is_decided_in_this_method": false}, "notes_on_the_results": {"notes": ["The remaining notes are on the crystal's structure and ground state.", "The magnetic order is undecided, since most of the net moment is that of Gd spins, alone or in chains or layers, on which the other spins' couplings largely cancel, and no order was obtained that differs only in that these alternate."]}, "run_times": {"this_property": ["r²SCAN single point with band energies, 5 runs (14 atoms, 6×6×6 k-mesh, spin-polarised): from 63 s (bands at 320 k-points) to 2.6 min (bands at 294 k-points) on 16 vCPUs, summing to 8.2 min.", "BoltzTraP2, band interpolation and Boltzmann transport (14 atoms, 9 bands, 574 irreducible k-points): 5 s on 4 vCPUs (AMD EPYC).", "Together these used 2.2 vCPU-hours."]}}